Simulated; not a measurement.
{"formula": "HgMoCl6", "space_group": "P-1", "property": "relaxed structure and formation energy", "method": {"name": "r²SCAN+U+rVV10 (U = 2.7 eV on Mo)", "program": "dft", "known_error": "On oxides and halides with a U in our tests, it missed measured formation enthalpies by 0.03 eV per atom and volumes by 2% on average. Its competing phases and elements may have used any of our builds. Put on one zero, their energies agreed within 0.13 meV per atom in nine of ten, but about one magnetic run in fifty ended in another state."}, "notes": ["A learned potential took the relaxation's first steps, and DFT finished it. No distortion of lower symmetry was looked for, except any that an order of spins or orbitals brings, so the crystal may be unstable against one.", "The values with spin–orbit coupling rest on a further run, with no atom moved and the spins started along c. All the others leave it out.", "The hull is built from a list of measured and predicted phases of these elements, in the same method. Most of those were relaxed by a learned potential and then loosely by DFT, which in a few left the potential's cell as it was.", "The energies of the metals with a U, and of O₂, F₂ and Cl₂, each have a shift that is fitted to measured formation enthalpies.", "A label such as Cl1 counts that element's sites, in the structure's order.", "The formation energy is relative to solid Hg, Mo's fitted energy and Cl₂'s fitted energy.", "Our list of phases has no other structure of this formula, so none was compared.", "Its gap is called direct or indirect in the zone of the magnetic cell, which is twice as large as the crystal's primitive cell and folds its bands.", "r²SCAN+U+rVV10 can choose the wrong magnetic order, or give one to a crystal that really has none.", "With a U, an order of the d orbitals can distort a crystal far more than it really does."], "caution": "Some of these results are doubtful; see the notes after them.", "structure": {"cell": {"a": 6.144, "b": 6.25, "c": 6.418, "alpha": 97.17, "beta": 103.24, "gamma": 117.31}, "sites": [["Hg", "1a", 0, 0, 0], ["Mo", "1h", 0.5, 0.5, 0.5], ["Cl", "2i", 0.1055, 0.4451, 0.2682], ["Cl", "2i", 0.2776, 0.2636, 0.7164], ["Cl", "2i", 0.4218, 0.1137, 0.2576]], "relaxed_in": "r²SCAN+U+rVV10 (U = 2.7 eV on Mo)", "before_relaxation": {"source": "a calculated one from the Alexandria database", "space_group": "C2/m", "cell": {"a": 6.951, "b": 11.346, "c": 6.87, "beta": 111.75}, "sites": [["Hg", "2a", 0, 0, 0], ["Mo", "2d", 0, 0.5, 0.5], ["Cl", "4i", 0.297, 0, 0.7009], ["Cl", "8j", 0.2202, 0.3549, 0.7249]]}}, "values": {"formation_energy_eV_per_atom": -0.92, "energy_above_hull_meV_per_atom": 33, "band_gap_eV": 1.24, "gap_is_direct": false, "least_direct_gap_eV": 1.3, "density_g_per_cm3": 4.11, "volume_Å3_per_atom": 25.69, "magnetic_order": "antiferromagnetic", "kind_of_order_is_decided_in_this_method": true, "net_moment_μB_per_formula_unit": 0.0, "formation_energy_with_spin_orbit_eV_per_atom": -0.916, "band_gap_with_spin_orbit_eV": 1.24, "dimensions_of_bonding": 1, "is_polar": false, "nearest_neighbours_Å": {"Mo–Cl": 2.35, "Hg–Cl": 2.45}, "neighbours": {"Hg": "6 Cl (2 at 2.45, 2 at 2.79 and 2 at 2.92 Å, the nearest two 180° apart)", "Mo": "6 Cl (2 at 2.35, 2 at 2.38 and 2 at 2.48 Å) [MoCl₆ octahedron]", "Cl1": "1 Mo at 2.38 Å and 1 Hg at 2.79 Å (Mo–Cl–Hg 91°)", "Cl2": "1 Mo at 2.35 Å and 1 Hg at 2.92 Å (Mo–Cl–Hg 176°)", "Cl3": "1 Hg at 2.45 Å and 1 Mo at 2.48 Å (Hg–Cl–Mo 97°)"}, "shortest_distances_of_other_pairs_Å": {"Hg–Mo": 3.7}, "lowest_mixture_of_other_formulas": [{"formula": "HgCl2", "space_group": "Pnma", "share_of_atoms": 0.375, "formation_energy_eV_per_atom": -0.77, "structure_is_from": "the Materials Project"}, {"formula": "MoCl5", "space_group": "P-1", "share_of_atoms": 0.375, "formation_energy_eV_per_atom": -0.9, "structure_is_from": "the Materials Project"}, {"formula": "MoCl3", "space_group": "C2/m", "share_of_atoms": 0.25, "formation_energy_eV_per_atom": -1.308, "structure_is_from": "the Materials Project"}], "energy_above_that_mixture_meV_per_atom": 33}, "notes_on_the_results": {"notes": ["The crystal's relaxation began in space group C2/m with 8 atoms in the primitive cell, and didn't keep that symmetry.", "Through its 6 Cl, Hg shares edges with 2 Mo, and corners with 2 Mo. Through its 6 Cl, Mo shares edges with 2 Hg, and corners with 2 Hg.", "The strongest bonds, judged by their lengths, form chains, and the shortest contact between those is Hg–Cl at 2.92 Å.", "Occupations of the d shells' natural orbitals, out of 1 for each spin, with U = 2.7 eV on Mo: Mo, majority 0.98, 0.97, 0.47, 0.38, 0.35 and minority 0.39, 0.35, 0.22, 0.16, 0.11.", "The electrons with a U may settle in several states, and this is the lowest that a search found in this cell. The orbitals with a U have less symmetry than the starting structure, and the atoms were free to follow.", "The gap in r²SCAN+U+rVV10 may be too narrow, but a U on Mo or W can also open a gap in a crystal that is really a metal."]}, "run_times": {"relaxation_and_ground_state": ["The learned potential PET-MAD, first guess at the structure, which DFT may not use (8 atoms): 11 s on 4 vCPUs (Intel Xeon).", "r²SCAN+U+rVV10 single point, 12 runs (8 atoms): from 7 s (36 k-points, light settings) to 35 s (84 k-points, spin-polarised, light settings) on 4 vCPUs (Intel Xeon), summing to 3.2 min.", "r²SCAN+U+rVV10 single point, 14 runs (spin-polarised, light settings): from 7 s (16 atoms, 24 k-points) to 28 s (16 atoms, 48 k-points) on 16 vCPUs (Intel Xeon), summing to 3.3 min.", "r²SCAN+U+rVV10 search for the lowest filling of the orbitals, 3 runs (spin-polarised, light settings): from 42 s (16 atoms, 12 k-points) to 4.7 min (8 atoms, 18 k-points) on 4 vCPUs (Intel Xeon), summing to 7.2 min.", "r²SCAN+U+rVV10 relaxation, 5 runs (spin-polarised): from 16 s (8 atoms, 48 k-points, 7 steps) to 86 s (16 atoms, 108 k-points, 5 steps) on 16 vCPUs (Intel Xeon), summing to 3.0 min.", "r²SCAN+U+rVV10 single point with band energies, 3 runs (16 atoms, spin-polarised): from 12 s (18 k-points, bands at 13 k-points) to 1.9 min (108 k-points, bands at 134 k-points) on 16 vCPUs (Intel Xeon), summing to 2.6 min.", "r²SCAN+U+rVV10+SOC single point with band energies (16 atoms, 18 k-points, bands at 13 k-points): 41 s on 16 vCPUs (Intel Xeon).", "Together these used 3.3 vCPU-hours."]}}